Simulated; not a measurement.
{"formula": "K2Ga2O(BO3)2", "space_group": "P321", "property": "electronic permittivity and Born charges", "method": {"name": "HSE06 perturbation theory, with the ions held, on the structure from r²SCAN", "program": "dft", "known_error": "In our tests of HSE06 on 19 crystals without moments, the electronic permittivity was typically 2% from the measured one, and at worst 35% too low."}, "notes": ["The indices and the reflectance, at normal incidence, hold well below the gap and above the vibrations, and the polarisability is by Clausius and Mossotti's relation. A single permittivity is a mean over directions, and the single index and the reflectance follow from the mean electronic permittivity. The principal indices are listed lowest first, and the birefringence is their spread.", "Tensors have x along a and y in the plane of a and b, and a Born tensor is that of the atom at its site's listed position, with a row for each direction of the field. An element's sites are numbered in the structure's order.", "The structure's stability wasn't tested in HSE06.", "The remaining notes are on the crystal's structure and ground state.", "The gap in r²SCAN is typically 20 to 30% too narrow, by our tests."], "values": {"electronic_permittivity": 2.45, "refractive_index": 1.57, "principal_refractive_indices": [1.518, 1.59, 1.59], "birefringence": 0.072, "reflectance_below_the_gap": 0.049, "electronic_polarisability_Å3_per_formula_unit": 14.4, "electronic_permittivity_tensor": [[2.53, 0, 0], [0, 2.53, 0], [0, 0, 2.3]], "born_charges_e": [{"site": "K1", "mean": 1.19, "tensor": [[1.13, 0, 0], [0, 1.07, -0.06], [0, -0.1, 1.38]]}, {"site": "K2", "mean": 1.16, "tensor": [[1.1, 0, 0], [0, 1.16, -0.04], [0, -0.05, 1.23]]}, {"site": "Ga1", "mean": 2.8, "tensor": [[2.83, -0.17, 0], [0.17, 2.83, 0], [0, 0, 2.75]]}, {"site": "Ga2", "mean": 2.75, "tensor": [[2.81, -0.17, 0], [0.17, 2.81, 0], [0, 0, 2.61]]}, {"site": "Ga3", "mean": 2.77, "tensor": [[2.8, 0.2, 0], [-0.2, 2.8, 0], [0, 0, 2.69]]}, {"site": "B", "mean": 2.05, "tensor": [[2.82, -0.51, -0.2], [0.38, 2.8, -0.6], [-0.26, 0, 0.54]]}, {"site": "O1", "mean": -1.82, "tensor": [[-1.34, 0, 0], [0, -1.34, 0], [0, 0, -2.79]]}, {"site": "O2", "mean": -1.79, "tensor": [[-1.35, -0.01, 0], [0.01, -1.35, 0], [0, 0, -2.67]]}, {"site": "O3", "mean": -1.69, "tensor": [[-1.47, 0.53, 0.14], [0.34, -2.56, 0.16], [0.23, -0.15, -1.05]]}, {"site": "O4", "mean": -1.7, "tensor": [[-2.66, 0.39, 0.23], [0.18, -1.39, 0.11], [0.34, 0, -1.04]]}, {"site": "O5", "mean": -1.71, "tensor": [[-2.64, -0.36, 0.12], [-0.18, -1.41, 0.15], [-0.12, 0.21, -1.09]]}]}, "structure": {"cell": {"a": 8.569, "c": 8.721}, "sites": [["K", "3e", 0.3518, 0, 0], ["K", "3f", 0.3208, 0, 0.5], ["Ga", "2c", 0, 0, 0.2054], ["Ga", "2d", "1/3", "2/3", 0.2723], ["Ga", "2d", "1/3", "2/3", 0.6849], ["B", "6g", -0.0002, 0.6647, 0.7571], ["O", "1a", 0, 0, 0], ["O", "2d", "1/3", "2/3", 0.4785], ["O", "6g", 0.0741, 0.8446, 0.7229], ["O", "6g", 0.1022, 0.5824, 0.7531], ["O", "6g", 0.1792, 0.7425, 0.2029]], "relaxed_in": "r²SCAN", "starting_structure": "a measured one from the Crystallography Open Database"}, "ground_state": {"method": "r²SCAN", "program": "dft", "energy_above_hull_meV_per_atom": 0, "magnetic_order": "none"}, "run_times": {"this_property": ["HSE06 single point (39 atoms, 9 k-points): 36 s on 16 vCPUs (Intel Xeon).", "HSE06 DFPT permittivity and Born charges with their ground state (39 atoms, 9 k-points, further k-points of its own for the field's response): 3.8 min on 32 vCPUs (Intel Xeon).", "Together these used 2.2 vCPU-hours."]}}